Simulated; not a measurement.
{"material": "amorphous SiO₂/largely crystalline HfO₂ with an oxide layer of 75% V and 25% Mg", "family": "dipole layers between amorphous silica and largely crystalline hafnia", "design": {"dopant": "Mg", "codopant": "V", "share": 75}, "added_cations_1e14_per_cm2": {"Mg": 1.81, "V": 5.44}, "method": "Learned potentials made this structure. NEP89 quenched the two films, and PET-MAD relaxed them, and then, with every mass set to 25 u, melted the middle of the stack at 5000 K, held it at 3200 K for 4.5 ps, cooled it to 1400 K in 9 ps and then to 100 K, and relaxed it. r²SCAN at 500 eV (PAW, Γ point, dipole correction) then relaxed it for up to 12 steps, towards 0.12 eV/Å. Atoms tagged 0 stayed where the potentials put them, and those tagged 2 moved as one body. The undoped stacks' and crystalline oxides' values were calculated beforehand in the DFT code, with the same PAW files. A threshold shift is the vacuum step of a blank, which is the same stack with a layer of HfO₂, less this stack's.", "check_against_measurements": "This method missed its check: for six elements, differences between mean shifts were 0.32 V off, where 0.25 was allowed and predicting no change gives 0.44. That supports a large change's direction, and not its size. The other quantities are unchecked. No measured shift was compared for V.", "limits": "There is no silicon channel, gate metal or fixed charge, and the layer was put at the interface by hand. The potentials have no explicit long-range electrostatics. PET-MAD's energies favour large dipoles more than r²SCAN's do, so it probably exaggerates differences between layers. The slab's free faces can set its gap. The melt's height is fixed by an assumed volume for each oxide, which the added thickness mostly repeats.", "note": "This is one small glass. Its step scatters from glass to glass by 0.6 to 1.2 V, depending on the layer, so only the mean of many is a prediction. A state's shares are as the DFT code divides it among the atoms, and another division would give other shares.", "zero_of_the_shifts": "The blank only adds HfO₂ to HfO₂, which should shift nothing, yet its vacuum step lies 0.26 ± 0.05 V from that of the stack with no layer, for an unknown cause. So the zero of these shifts is unsure by about that much, and those from the blank were mostly more negative than the measured ones. This layer's mean shift is negative from the blank and positive from the stack with no layer, so the calculation doesn't show which way it moves a threshold.", "threshold_shift_of_all_cells_V": {"mean": -0.154, "standard_error": 0.07, "cells": 122, "mean_from_the_stack_with_no_layer": 0.121}, "r2SCAN": {"vacuum_step_hafnia_less_silica_eV": -1.543, "slab_gap_eV": 1.734, "highest_filled_state_shares": {"Si": 0.0, "O": 0.95, "Hf": 0.05, "V": 0.01, "Mg": 0.0}, "lowest_empty_state_shares": {"Si": 0.0, "O": 0.25, "Hf": 0.02, "V": 0.72, "Mg": 0.01}, "threshold_shift_V": -0.374, "largest_force_left_eV_per_angstrom": 0.089, "dopants": {"Mg": {"effective_coordination_number": 3.78, "oxygen_bond_angstrom": 1.963, "share_of_its_oxygens_on_Si": 0.43, "share_of_its_oxygens_on_Hf": 0.71}, "V": {"effective_coordination_number": 4.01, "oxygen_bond_angstrom": 1.729, "share_of_its_oxygens_on_Si": 0.04, "share_of_its_oxygens_on_Hf": 0.79}}, "Si_O_Si_bridges": 43, "oxygens_on_one_Si": 10, "O_O_bonds": 0}, "structure_from_the_learned_potentials": {"cell_angstrom": [10.5, 10.5, 29.0], "elements": "Si Si O O Si O Si O O O O O Si O O O Si O O O O Si O O Si O O O O O Si O O O O O O Si O O Si O O O Si O O O O O O Si O Si O O O Si O Si Si O Si Si Si Si Si O Si O Si O O O O Hf O Hf O O Hf O O Hf Hf Hf O Hf Hf O Hf O O O O O O O O Hf Hf O O O Hf Hf O Hf O O O O O Hf O O Hf Hf O O O Hf O O O O O Hf O O O Hf Hf O O O O Hf Hf Hf O O O O V O V O O O V O O O O O V O O O Mg O Mg V O O O O V", "tags": "1110110010101001010011110011100110001110111001110010000001111010000001102221222211111211211112222121222122122211211222111121112111222122112121211111111111111111111111111", "positions_angstrom": [[3.822, 7.771, 11.705], [0.121, 4.441, 11.25], [9.188, 7.844, 9.85], [8.092, 8.083, 7.581], [0.158, 2.547, 8.885], [1.614, 9.552, 14.78], [3.524, 4.917, 7.607], [3.116, 3.634, 6.662], [4.061, 8.809, 10.442], [4.098, 6.416, 5.115], [4.292, 3.671, 11.327], [0.769, 2.7, 5.686], [1.211, 0.409, 13.906], [2.774, 8.664, 6.085], [2.64, 6.227, 7.248], [7.726, 1.396, 9.45], [5.498, 5.743, 5.747], [0.143, 3.86, 9.768], [1.29, 6.825, 5.159], [4.812, 10.078, 5.679], [4.002, 6.251, 11.134], [3.251, 4.882, 10.77], [1.713, 4.943, 11.394], [2.879, 0.817, 10.428], [6.309, 0.128, 5.873], [5.06, 5.32, 7.254], [8.408, 8.107, 12.5], [3.843, 8.013, 15.322], [3.259, 4.628, 9.17], [6.863, 2.955, 7.316], [2.055, 2.389, 6.642], [5.28, 2.316, 9.138], [10.244, 0.822, 14.366], [10.346, 6.828, 7.5], [1.585, 2.335, 8.2], [8.13, 5.674, 8.594], [1.51, 9.491, 9.818], [7.422, 0.706, 10.913], [6.125, 1.63, 11.421], [6.619, 6.899, 5.691], [1.288, 0.389, 10.676], [0.125, 1.292, 9.954], [7.048, 6.784, 10.722], [3.594, 10.123, 8.114], [2.75, 7.057, 5.854], [7.095, 5.287, 13.582], [6.794, 4.111, 10.466], [7.225, 9.588, 10.688], [6.418, 1.572, 5.114], [9.166, 7.465, 5.259], [8.636, 0.932, 11.914], [3.431, 10.082, 6.508], [10.021, 4.987, 5.749], [7.791, 7.989, 5.974], [2.642, 0.963, 6.144], [6.151, 4.342, 5.14], [6.517, 0.387, 7.458], [5.152, 8.387, 14.406], [1.099, 0.234, 12.285], [3.127, 9.867, 9.644], [5.59, 2.955, 10.606], [9.66, 3.036, 7.669], [7.777, 5.396, 10.224], [9.029, 7.041, 8.42], [10.364, 6.546, 5.889], [6.956, 3.012, 5.683], [6.589, 1.735, 8.344], [8.534, 3.008, 5.287], [9.867, 3.431, 6.094], [9.195, 5.316, 11.139], [7.966, 8.146, 10.938], [7.341, 9.453, 5.421], [5.91, 7.561, 23.88], [8.303, 9.31, 21.873], [3.103, 0.56, 23.828], [6.847, 7.142, 17.207], [5.581, 2.31, 22.069], [9.72, 0.557, 22.358], [5.91, 0.561, 23.88], [3.053, 9.311, 21.871], [5.765, 0.325, 16.366], [0.417, 7.918, 17.112], [5.56, 1.916, 17.782], [3.625, 1.654, 18.628], [8.155, 6.852, 13.996], [7.054, 9.31, 23.458], [1.858, 10.384, 18.263], [7.888, 2.058, 19.867], [4.468, 7.56, 22.353], [9.753, 1.334, 20.014], [5.806, 9.298, 19.663], [2.27, 1.632, 14.254], [3.925, 4.297, 14.657], [5.581, 5.81, 22.068], [3.052, 2.311, 21.871], [0.661, 0.557, 23.884], [3.052, 5.814, 21.871], [8.428, 2.841, 18.055], [8.351, 4.061, 23.832], [6.034, 3.81, 14.272], [1.806, 5.807, 23.458], [5.91, 4.061, 23.882], [0.331, 9.309, 22.07], [7.082, 0.299, 19.778], [7.055, 5.81, 23.458], [1.806, 2.308, 23.458], [3.046, 7.556, 17.725], [7.055, 2.309, 23.459], [0.66, 4.058, 23.886], [3.101, 4.06, 23.826], [10.228, 1.124, 17.278], [6.725, 3.691, 16.145], [8.302, 2.311, 21.874], [0.652, 4.198, 18.894], [9.624, 4.273, 20.142], [3.102, 7.561, 23.829], [9.718, 7.558, 22.358], [4.469, 4.061, 22.354], [6.716, 7.363, 19.481], [5.913, 9.134, 17.615], [4.2, 3.487, 19.186], [7.878, 5.76, 19.885], [0.33, 5.808, 22.072], [10.169, 9.684, 19.274], [2.414, 7.948, 12.378], [0.043, 5.109, 17.19], [0.33, 2.308, 22.073], [5.806, 4.004, 18.112], [3.784, 0.17, 16.855], [1.496, 7.932, 19.79], [0.662, 7.558, 23.883], [1.807, 9.307, 23.457], [9.718, 4.058, 22.359], [5.538, 9.92, 14.635], [8.351, 7.56, 23.833], [8.352, 0.559, 23.831], [2.976, 2.812, 16.747], [2.486, 9.207, 16.641], [4.47, 0.562, 22.355], [9.191, 2.134, 13.358], [5.581, 9.311, 22.068], [4.398, 0.32, 19.944], [8.302, 5.812, 21.873], [4.249, 7.717, 20.175], [2.778, 7.065, 19.401], [5.192, 5.763, 17.186], [3.387, 2.685, 15.151], [7.676, 0.997, 16.103], [8.638, 6.726, 16.023], [4.923, 1.978, 15.066], [0.42, 0.857, 18.677], [7.569, 5.421, 17.97], [1.516, 2.378, 18.961], [5.015, 7.976, 12.851], [9.505, 7.099, 19.989], [7.274, 2.504, 13.711], [8.172, 2.599, 16.381], [9.336, 3.152, 15.358], [10.367, 3.437, 12.475], [1.688, 6.39, 15.529], [1.428, 7.628, 13.877], [6.438, 7.554, 15.092], [3.578, 6.188, 16.16], [0.035, 6.459, 16.1], [2.112, 5.408, 19.241], [6.815, 3.923, 19.923], [8.456, 8.353, 17.897], [10.197, 6.695, 14.234], [9.906, 8.202, 18.683]]}, "structure_after_r2SCAN": {"cell_angstrom": [10.5, 10.5, 29.0], "elements": "Si Si O O Si O Si O O O O O Si O O O Si O O O O Si O O Si O O O O O Si O O O O O O Si O O Si O O O Si O O O O O O Si O Si O O O Si O Si Si O Si Si Si Si Si O Si O Si O O O O Hf O Hf O O Hf O O Hf Hf Hf O Hf Hf O Hf O O O O O O O O Hf Hf O O O Hf Hf O Hf O O O O O Hf O O Hf Hf O O O Hf O O O O O Hf O O O Hf Hf O O O O Hf Hf Hf O O O O V O V O O O V O O O O O V O O O Mg O Mg V O O O O V", "tags": "1110110010101001010011110011100110001110111001110010000001111010000001102221222211111211211112222121222122122211211222111121112111222122112121211111111111111111111111111", "positions_angstrom": [[3.679, 7.801, 11.663], [0.117, 4.449, 11.222], [9.2, 7.864, 9.832], [8.092, 8.083, 7.581], [0.148, 2.551, 8.86], [1.335, 9.748, 14.601], [3.524, 4.917, 7.607], [3.116, 3.634, 6.662], [3.95, 8.795, 10.383], [4.098, 6.416, 5.115], [4.353, 3.724, 11.371], [0.769, 2.7, 5.686], [0.948, 0.584, 13.716], [2.774, 8.664, 6.085], [2.64, 6.227, 7.248], [7.715, 1.435, 9.46], [5.498, 5.743, 5.747], [0.172, 3.855, 9.754], [1.29, 6.825, 5.159], [4.812, 10.078, 5.679], [3.98, 6.269, 11.174], [3.248, 4.897, 10.782], [1.714, 4.919, 11.391], [2.732, 0.776, 10.436], [6.309, 0.128, 5.873], [5.06, 5.32, 7.254], [8.4, 8.269, 12.421], [3.687, 8.462, 15.302], [3.286, 4.633, 9.184], [6.863, 2.955, 7.316], [2.055, 2.389, 6.642], [5.261, 2.342, 9.105], [10.067, 1.101, 14.321], [10.346, 6.828, 7.5], [1.585, 2.335, 8.2], [8.13, 5.674, 8.594], [1.408, 9.475, 9.688], [7.353, 0.71, 10.894], [6.018, 1.575, 11.35], [6.619, 6.899, 5.691], [1.13, 0.339, 10.582], [0.004, 1.268, 9.859], [7.053, 6.811, 10.694], [3.594, 10.123, 8.114], [2.75, 7.057, 5.854], [6.77, 5.74, 13.451], [6.792, 4.119, 10.453], [7.183, 9.607, 10.594], [6.418, 1.572, 5.114], [9.166, 7.465, 5.259], [8.494, 0.989, 11.963], [3.431, 10.082, 6.508], [10.021, 4.987, 5.749], [7.791, 7.989, 5.974], [2.642, 0.963, 6.144], [6.151, 4.342, 5.14], [6.517, 0.387, 7.458], [4.944, 8.75, 14.3], [0.788, 0.152, 12.154], [3.027, 9.863, 9.603], [5.594, 2.956, 10.576], [9.66, 3.036, 7.669], [7.775, 5.408, 10.213], [9.029, 7.041, 8.42], [10.364, 6.546, 5.889], [6.956, 3.012, 5.683], [6.589, 1.735, 8.344], [8.534, 3.008, 5.287], [9.867, 3.431, 6.094], [9.198, 5.329, 11.1], [7.95, 8.188, 10.864], [7.341, 9.453, 5.421], [5.66, 8.244, 23.704], [8.052, 9.993, 21.697], [2.852, 1.243, 23.652], [6.584, 7.694, 17.097], [5.331, 2.994, 21.893], [9.469, 1.24, 22.182], [5.659, 1.244, 23.705], [2.802, 9.994, 21.695], [5.452, 0.781, 16.05], [0.121, 8.383, 17.03], [5.204, 2.386, 17.368], [3.277, 2.149, 18.171], [7.933, 7.17, 13.964], [6.803, 9.993, 23.282], [1.504, 11.009, 17.851], [7.603, 2.684, 19.72], [4.218, 8.243, 22.178], [9.455, 1.879, 19.864], [5.472, 9.936, 19.436], [2.08, 1.764, 13.851], [3.52, 4.488, 14.058], [5.331, 6.493, 21.892], [2.802, 2.994, 21.695], [0.41, 1.24, 23.708], [2.802, 6.496, 21.696], [7.74, 3.363, 17.8], [8.1, 4.744, 23.656], [5.652, 4.187, 13.803], [1.555, 6.49, 23.283], [5.659, 4.744, 23.706], [0.08, 9.992, 21.895], [6.718, 0.981, 19.662], [6.805, 6.492, 23.283], [1.555, 2.991, 23.283], [2.729, 8.119, 17.758], [6.804, 2.992, 23.283], [0.41, 4.741, 23.711], [2.85, 4.743, 23.651], [9.732, 1.778, 17.195], [6.339, 4.21, 15.752], [8.052, 2.994, 21.698], [0.388, 4.729, 18.792], [9.278, 4.816, 19.959], [2.852, 8.244, 23.654], [9.467, 8.241, 22.183], [4.219, 4.744, 22.178], [6.441, 7.946, 19.256], [5.594, 9.703, 17.421], [3.87, 3.995, 18.713], [7.507, 6.306, 19.725], [0.08, 6.491, 21.896], [10.038, 10.203, 19.102], [2.23, 7.933, 12.245], [-0.196, 5.479, 17.031], [0.079, 2.992, 21.898], [5.575, 4.458, 17.822], [3.482, 0.597, 16.508], [1.306, 8.451, 19.982], [0.411, 8.241, 23.708], [1.556, 9.99, 23.282], [9.468, 4.741, 22.184], [5.312, 10.302, 14.335], [8.101, 8.244, 23.657], [8.101, 1.242, 23.655], [2.608, 3.175, 16.293], [2.181, 9.617, 16.474], [4.219, 1.245, 22.18], [8.934, 2.353, 13.307], [5.33, 9.994, 21.892], [4.038, 0.868, 19.563], [8.052, 6.495, 21.698], [4.045, 8.326, 20.06], [2.516, 7.594, 19.455], [4.958, 6.28, 17.051], [3.078, 2.954, 14.712], [7.363, 1.529, 15.653], [8.474, 7.256, 15.979], [4.683, 2.359, 14.7], [0.08, 1.421, 18.481], [7.344, 5.972, 17.8], [1.213, 2.916, 18.749], [4.81, 8.132, 12.818], [9.181, 7.648, 19.651], [7.048, 3.014, 13.314], [7.74, 3.126, 16.073], [9.013, 3.624, 15.153], [10.305, 3.434, 12.421], [1.487, 6.959, 15.521], [1.162, 7.868, 13.721], [6.277, 8.019, 14.999], [3.278, 6.806, 16.32], [-0.214, 6.859, 16.003], [1.812, 5.947, 19.164], [6.437, 4.5, 19.754], [8.101, 9.152, 17.609], [9.985, 6.819, 14.183], [9.507, 8.814, 18.41]]}, "run_times": ["melt and quench of 2 cells with the learned potential PET-MAD, 64 runs (169 atoms): 4,422 to 5,879 s each on 4 vCPUs (AMD EPYC).", "r²SCAN relaxation, 128 runs (169 atoms): 109 to 1,428 s each on 16 vCPUs (AMD EPYC, Intel Xeon).", "HSE06 single point, 4 runs (169 atoms): 686 to 1,022 s each on 16 vCPUs (AMD EPYC)."]}